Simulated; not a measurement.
{"formula": "PbTaNbO6", "space_group": "P-31c", "property": "relaxed structure and formation energy", "method": {"name": "r²SCAN", "program": "dft", "known_error": "On oxides and halides in our tests, it missed measured formation enthalpies by 0.07 eV per atom and volumes by 1% on average. Its competing phases and elements may have used any of our builds. Put on one zero, their energies agreed within 0.13 meV per atom in nine of ten, but about one magnetic run in fifty ended in another state."}, "notes": ["A learned potential took the relaxation's first steps, and DFT finished it. No distortion of lower symmetry was looked for, except any that an order of spins or orbitals brings, so the crystal may be unstable against one.", "The values with spin–orbit coupling rest on a further run, with no atom moved. All the others leave it out. In our tests on four compounds of Pb, formation energies lay 0.12 eV per atom below measured enthalpies on average without the coupling, and 0.03 below with it.", "The hull is built from a list of measured and predicted phases of these elements, in the same method. Most of those were relaxed by a learned potential and then loosely by DFT, which in a few left the potential's cell as it was.", "In our tests the cohesive energies of 22 transition metals missed by 0.4 eV per atom on average, and a compound carries its elements' errors in proportion.", "Without spin–orbit coupling, which lowers free atoms of Tl, Pb, Bi and Po, the cohesive energy is too high.", "The formation energy is relative to fcc Pb, bcc Ta, bcc Nb and O₂ molecules.", "Our list of phases has no other structure of this formula, so none was compared.", "The gap in r²SCAN is typically 20 to 30% too narrow, by our tests.", "With spin–orbit coupling a gap in r²SCAN is usually too narrow, so it needn't be nearer the real one than the gap without."], "structure": {"cell": {"a": 5.33, "c": 10.611}, "sites": [["Pb", "2b", 0, 0, 0], ["Ta", "2c", "1/3", "2/3", 0.25], ["Nb", "2d", "2/3", "1/3", 0.25], ["O", "12i", 0.0004, 0.384, 0.1466]], "relaxed_in": "r²SCAN", "before_relaxation": {"source": "a calculated one from the Alexandria database", "space_group": "P-31c", "cell": {"a": 5.385, "c": 10.783}, "sites": [["Pb", "2b", 0, 0, 0], ["Ta", "2c", "1/3", "2/3", 0.25], ["Nb", "2d", "2/3", "1/3", 0.25], ["O", "12i", 0.0021, 0.383, 0.147]]}}, "values": {"formation_energy_eV_per_atom": -2.657, "energy_above_hull_meV_per_atom": 31, "cohesive_energy_eV_per_atom": 6.46, "band_gap_eV": 2.69, "gap_is_direct": false, "least_direct_gap_eV": 2.97, "density_g_per_cm3": 7.34, "volume_Å3_per_atom": 14.51, "magnetic_order": "none", "formation_energy_with_spin_orbit_eV_per_atom": -2.615, "band_gap_with_spin_orbit_eV": 2.56, "least_direct_gap_with_spin_orbit_eV": 2.76, "dimensions_of_bonding": 3, "is_polar": false, "nearest_neighbours_Å": {"Nb–O": 1.99, "Ta–O": 1.99, "Pb–O": 2.57}, "neighbours": {"Pb": "6 O at 2.57 Å [PbO₆ octahedron]", "Ta": "6 O at 1.99 Å [TaO₆ octahedron, angles 79 to 98°]", "Nb": "6 O at 1.99 Å [NbO₆ octahedron, angles 79 to 98°]", "O": "1 Ta at 1.99 Å, 1 Nb at 1.99 Å (Ta–O–Nb 101°) and 1 Pb at 2.57 Å"}, "shortest_distances_of_other_pairs_Å": {"Ta–Nb": 3.08}, "lowest_mixture_of_other_formulas": [{"formula": "PbTa2O6", "space_group": "R-3m", "share_of_atoms": 0.5, "formation_energy_eV_per_atom": -2.769, "structure_is_by_analogy": true}, {"formula": "PbNb2O6", "space_group": "C2/c", "share_of_atoms": 0.5, "formation_energy_eV_per_atom": -2.607, "structure_is_by_analogy": true}], "energy_above_that_mixture_meV_per_atom": 31}, "notes_on_the_results": {"notes": ["Through its 6 O, Pb shares corners with 6 Ta and 6 Nb. Through its 6 O, Ta shares edges with 3 Nb, and corners with 6 Pb. Through its 6 O, Nb shares edges with 3 Ta, and corners with 6 Pb.", "No moments survive from a start with parallel spins.", "The band gap is indirect, from Γ to M. The least direct gap lies at Γ."]}, "run_times": {"relaxation_and_ground_state": ["The learned potential PET-MAD, first guess at the structure, which DFT may not use (18 atoms): 12 s on 4 vCPUs (AMD EPYC).", "r²SCAN single point, 2 runs (18 atoms): 7 s (32 k-points) and 25 s (48 k-points, spin-polarised) on 4 vCPUs (Intel Xeon).", "r²SCAN relaxation (18 atoms, 48 k-points, 6 steps): 23 s on 4 vCPUs (Intel Xeon).", "r²SCAN relaxation (18 atoms, 196 k-points, 2 steps): 8 s on 16 vCPUs (Intel Xeon).", "r²SCAN single point with band energies, 2 runs (18 atoms, 48 k-points): 9 s (bands at 9 k-points) and 19 s (bands at 36 k-points) on 4 vCPUs (Intel Xeon).", "r²SCAN+SOC single point with band energies, 2 runs (18 atoms, 32 k-points): 9 s (bands at 9 k-points) and 16 s (with a search for the band edges over many further k-points) on 16 vCPUs (Intel Xeon).", "Together these used 15 vCPU-minutes."]}}